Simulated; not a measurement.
{"formula": "ZrTiN", "space_group": "Pmmn", "property": "Bader charges", "method": {"name": "r²SCAN, with Bader's analysis of the density", "program": "our DFT code", "known_error": "In our tests on over 100 crystals, our DFT code's and VASP's mean charges of an element differed by 0.01 e in the median, and by about 0.3 e at most, in perchlorates, where our DFT code's match a calculation with all the electrons."}, "notes": ["A Bader charge is not an oxidation state: in a salt it's usually smaller, and in an alloy it also counts how the atoms share the space.", "Our own script averages the atoms' charges, and gives any maximum of the density on a bond between two like atoms of a non-metal or metalloid to those atoms.", "Electrons between the atoms, as in an electride, count as an atom's unless the density has a maximum there."], "structure": {"origin_choice": 2, "cell": {"a": 3.187, "b": 4.108, "c": 6.624}, "sites": [["Zr", "2a", 0.25, 0.25, 0.1428], ["Ti", "2a", 0.25, 0.25, 0.5945], ["N", "2b", 0.25, 0.75, 0.6163]], "relaxed_in": "r²SCAN", "starting_structure": "a calculated one from the Alexandria database"}, "values": {"mean_charges_e": {"Zr": 0.68, "Ti": 1.29, "N": -1.97}, "mean_basin_volumes_Å3": {"Zr": 20.0, "Ti": 11.4, "N": 11.9}}, "ground_state": {"method": "r²SCAN", "program": "our DFT code", "energy_above_hull_meV_per_atom": 73, "magnetic_order": "none"}, "run_times": {"this_property": ["Our DFT code, r²SCAN single point with Bader charges (6 atoms, 990 k-points): 17 s on 4 vCPUs (AMD EPYC)."]}}